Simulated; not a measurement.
{"material": "amorphous Si₀.₉La₀.₁O₁.₄₂N₀.₃₅ on 4H-SiC", "family": "amorphous insulators on GaN and silicon carbide", "design": {"channel": "4H-SiC", "host": "Si", "guest": "La", "share": 0.1, "nitrogen": 0.2}, "what": "one cell of amorphous Si₀.₉La₀.₁O₁.₄₂N₀.₃₅", "formula": "La4N14O57Si36", "method": "Quenched from the melt with the learned potential PET-MAD, which also gave the vibrations, and relaxed with its cell in r²SCAN (our DFT code). The gap with vibrations is from one snapshot, so its difference from the gap at rest is noisy. A gap is at Γ. It passes over one filled level for every 20 anions, and up to as many empty ones that are spread over fewer than ten atoms. The optical permittivity is from r²SCAN in VASP.", "check_against_measurements": {"summary": "Barriers for holes were compared with 18 photoemission values from three groups, mostly of simple oxides on GaN. A change of insulator within one group's values was 0.63 eV off, against 1.03 eV for predicting no change, but among the metal oxides alone it was hardly better than predicting no change. Barriers for electrons failed the same check (1.6 eV off, no better than no change), and oxynitrides, the interface's own dipole and the other properties are unchecked.", "properties": {"barrier for holes": {"bar": "missed, with an error in a change of 0.63 eV, where 0.5 was allowed and predicting no change gives 1.03", "least_change_taken_as_resolved": "0.65 eV"}}, "failed": {"barrier for electrons": "an error in a change of 1.63 eV, against a bar of 0.50 and 1.60 for predicting no change"}}, "known_limit": "Against 12 measured cases on GaN and SiC, ten of this method's conduction edges were within about 0.8 eV, as often high as low. MgO's was about 3 eV too low, and that of an oxide of Al and Ti 1.5 eV too high. So a change in the barrier for electrons between insulators was no better than predicting none.", "caveats": ["By our own rule, a cell is partly crystallised if its cations' strongest Bragg peak is over half a perfect crystal's. Glassy ones have 0.15 to 0.4 of it, and some lie between.", "The hybrid's gaps of these glasses can miss those of real films by about 2 eV either way. Silica's is 9.9 eV against a measured 8.9 (Afanas'ev and Stesmans, 2000), and MgO's barriers on GaN are 2.3 eV for holes and 0.1 for electrons, against a measured 1.2 and 2.8 (Supardan and colleagues, 2019)."], "quench_ps": 14.1, "partly_crystallised": false, "density_g_cm3": 2.827, "optical_permittivity_zz": 2.622, "gap_ev": {"r2scan": 4.63, "hse06": 5.552, "dielectric_dependent_pbe0": 7.535, "dielectric_dependent_pbe0_with_vibrations": 6.883}, "cations": {"La": {"anions_around": 6.5, "median_bond_angstrom": 2.584}, "Si": {"anions_around": 3.972, "median_bond_angstrom": 1.637}}, "largest_force_left_ev_angstrom": 0.045, "structure_from_learned_potential": {"lattice_angstrom": [[11.64, 0.0, 0.0], [0.0, 11.64, 0.0], [0.0, 0.0, 11.64]], "sites_fractional": [["O", 0.3714, 0.178, 0.2933], ["O", 0.9821, 0.3712, 0.2847], ["O", 0.6223, 0.7996, 0.0741], ["O", 0.6129, 0.2131, 0.4179], ["Si", 0.1287, 0.0437, 0.5804], ["Si", 0.7213, 0.4994, 0.5169], ["Si", 0.562, 0.7183, 0.1684], ["Si", 0.739, 0.8739, 0.0513], ["O", 0.2904, 0.5735, 0.9679], ["O", 0.1296, 0.7272, 0.4717], ["N", 0.3526, 0.2536, 0.8979], ["Si", 0.6854, 0.1294, 0.9647], ["O", 0.4638, 0.6538, 0.0884], ["O", 0.912, 0.8031, 0.5316], ["O", 0.2097, 0.1447, 0.5352], ["Si", 0.9045, 0.2815, 0.9072], ["Si", 0.5833, 0.3344, 0.3664], ["O", 0.2029, 0.7045, 0.1843], ["O", 0.3269, 0.782, 0.3968], ["Si", 0.9018, 0.859, 0.2494], ["O", 0.8907, 0.1867, 0.1971], ["Si", 0.812, 0.649, 0.9239], ["O", 0.9318, 0.9736, 0.8236], ["Si", 0.4715, 0.4204, 0.5752], ["O", 0.3514, 0.0149, 0.9226], ["O", 0.1603, 0.8901, 0.3085], ["Si", 0.1897, 0.5691, 0.1993], ["O", 0.4918, 0.5428, 0.8838], ["O", 0.6749, 0.4324, 0.8048], ["N", 0.5193, 0.7829, 0.2885], ["O", 0.1217, 0.0526, 0.7201], ["O", 0.7796, 0.217, 0.9087], ["N", 0.7609, 0.9837, 0.5113], ["Si", 0.006, 0.4893, 0.0085], ["O", 0.1701, 0.5203, 0.553], ["O", 0.872, 0.7455, 0.3249], ["N", 0.2426, 0.6489, 0.7465], ["O", 0.8047, 0.4451, 0.6152], ["O", 0.0865, 0.5129, 0.8952], ["Si", 0.0389, 0.0621, 0.8307], ["Si", 0.6321, 0.3239, 0.1177], ["Si", 0.9663, 0.5012, 0.3223], ["O", 0.3692, 0.9588, 0.2374], ["Si", 0.2297, 0.9504, 0.9483], ["O", 0.5549, 0.008, 0.6508], ["O", 0.1919, 0.9246, 0.5353], ["O", 0.4094, 0.7473, 0.8804], ["N", 0.955, 0.5698, 0.456], ["Si", 0.6131, 0.4846, 0.9171], ["N", 0.6913, 0.4387, 0.3807], ["Si", 0.4182, 0.6342, 0.9605], ["Si", 0.2137, 0.544, 0.8547], ["Si", 0.7301, 0.5069, 0.2513], ["O", 0.1189, 0.2493, 0.1586], ["N", 0.7321, 0.9919, 0.9584], ["O", 0.0918, 0.5153, 0.116], ["O", 0.389, 0.5382, 0.5824], ["Si", 0.474, 0.9057, 0.5932], ["La", 0.2954, 0.3061, 0.145], ["O", 0.3791, 0.8368, 0.6726], ["Si", 0.8012, 0.4664, 0.7531], ["Si", 0.6784, 0.9364, 0.6162], ["Si", 0.353, 0.3254, 0.778], ["O", 0.4672, 0.3802, 0.4385], ["N", 0.8095, 0.7938, 0.9392], ["O", 0.5568, 0.1318, 0.9075], ["Si", 0.8086, 0.9164, 0.8543], ["O", 0.9253, 0.9537, 0.3534], ["N", 0.7946, 0.9122, 0.1756], ["O", 0.8263, 0.5998, 0.7912], ["Si", 0.2026, 0.8376, 0.4299], ["Si", 0.0969, 0.5966, 0.465], ["O", 0.5896, 0.8192, 0.5831], ["O", 0.6682, 0.1925, 0.0921], ["La", 0.4023, 0.1569, 0.4929], ["O", 0.0116, 0.8304, 0.1653], ["O", 0.4167, 0.1395, 0.0873], ["O", 0.7362, 0.4061, 0.1554], ["Si", 0.4375, 0.0804, 0.2165], ["Si", 0.4218, 0.1347, 0.9443], ["Si", 0.9839, 0.281, 0.1682], ["La", 0.5386, 0.6704, 0.4523], ["Si", 0.3135, 0.7759, 0.7813], ["Si", 0.8972, 0.9407, 0.4935], ["O", 0.9937, 0.0266, 0.5463], ["O", 0.8617, 0.5504, 0.2478], ["N", 0.4321, 0.3129, 0.6597], ["O", 0.9945, 0.1912, 0.8535], ["Si", 0.1492, 0.834, 0.1803], ["O", 0.567, 0.0519, 0.2421], ["N", 0.2621, 0.4379, 0.762], ["Si", 0.4223, 0.8773, 0.3382], ["N", 0.7361, 0.6397, 0.4884], ["N", 0.9548, 0.3514, 0.0302], ["O", 0.5944, 0.487, 0.5816], ["O", 0.7414, 0.8999, 0.7343], ["La", 0.749, 0.0846, 0.3002], ["O", 0.6941, 0.5844, 0.9707], ["O", 0.22, 0.8549, 0.846], ["O", 0.2168, 0.8934, 0.0749], ["O", 0.2984, 0.4915, 0.2152], ["Si", 0.2673, 0.5385, 0.6521], ["O", 0.1204, 0.0338, 0.9396], ["O", 0.5452, 0.3322, 0.2285], ["Si", 0.8645, 0.6948, 0.4546], ["O", 0.8947, 0.3843, 0.8125], ["O", 0.1089, 0.5527, 0.3237], ["O", 0.5756, 0.3831, 0.006], ["O", 0.6393, 0.6092, 0.224], ["O", 0.9114, 0.5901, 0.0022], ["N", 0.4411, 0.9536, 0.4623]]}, "structure_after_r2scan": {"lattice_angstrom": [[11.939, -0.248, 0.251], [-0.248, 11.537, 0.065], [0.251, 0.065, 11.418]], "sites_fractional": [["O", 0.379, 0.1641, 0.2967], ["O", 0.974, 0.371, 0.2871], ["O", 0.6157, 0.7986, 0.0767], ["O", 0.6056, 0.2045, 0.4134], ["Si", 0.1296, 0.0513, 0.5733], ["Si", 0.717, 0.4949, 0.5143], ["Si", 0.5592, 0.706, 0.1703], ["Si", 0.7356, 0.8694, 0.0559], ["O", 0.2935, 0.5587, 0.9701], ["O", 0.1175, 0.729, 0.4882], ["N", 0.3586, 0.2561, 0.9086], ["Si", 0.6853, 0.1308, 0.9646], ["O", 0.4676, 0.6349, 0.0901], ["O", 0.9038, 0.8097, 0.5349], ["O", 0.2112, 0.153, 0.5198], ["Si", 0.9054, 0.2861, 0.9049], ["Si", 0.5815, 0.3289, 0.3647], ["O", 0.2013, 0.7083, 0.1784], ["O", 0.3134, 0.7773, 0.4045], ["Si", 0.9085, 0.8588, 0.2449], ["O", 0.8869, 0.1838, 0.1933], ["Si", 0.8107, 0.6524, 0.9157], ["O", 0.9374, 0.9818, 0.8313], ["Si", 0.4679, 0.4164, 0.5738], ["O", 0.354, 0.0192, 0.9054], ["O", 0.1557, 0.8867, 0.3127], ["Si", 0.1785, 0.5707, 0.1949], ["O", 0.4947, 0.5455, 0.8753], ["O", 0.676, 0.4305, 0.8037], ["N", 0.5074, 0.762, 0.2937], ["O", 0.122, 0.0665, 0.7149], ["O", 0.7843, 0.2147, 0.9016], ["N", 0.7683, 0.9956, 0.5088], ["Si", 0.9977, 0.4982, 0.0087], ["O", 0.1699, 0.5209, 0.5545], ["O", 0.8981, 0.7422, 0.326], ["N", 0.2515, 0.6445, 0.7485], ["O", 0.7963, 0.4379, 0.6094], ["O", 0.0881, 0.5186, 0.8981], ["Si", 0.0443, 0.0722, 0.8331], ["Si", 0.6295, 0.3294, 0.1139], ["Si", 0.9628, 0.5022, 0.3249], ["O", 0.3728, 0.9444, 0.2424], ["Si", 0.2323, 0.9563, 0.9424], ["O", 0.5611, 0.0184, 0.6485], ["O", 0.1948, 0.9316, 0.5377], ["O", 0.403, 0.7465, 0.8927], ["N", 0.9525, 0.5673, 0.4636], ["Si", 0.6102, 0.4886, 0.9121], ["N", 0.6893, 0.4332, 0.3788], ["Si", 0.4184, 0.6259, 0.9622], ["Si", 0.2165, 0.5381, 0.8578], ["Si", 0.7317, 0.5081, 0.2497], ["O", 0.1113, 0.256, 0.1546], ["N", 0.7332, 0.995, 0.9686], ["O", 0.0693, 0.5331, 0.1224], ["O", 0.3879, 0.5321, 0.5769], ["Si", 0.4877, 0.905, 0.5996], ["La", 0.2914, 0.2928, 0.1515], ["O", 0.3903, 0.8373, 0.6814], ["Si", 0.8014, 0.4654, 0.7482], ["Si", 0.6851, 0.9524, 0.621], ["Si", 0.3499, 0.3233, 0.7831], ["O", 0.4671, 0.3716, 0.4377], ["N", 0.8058, 0.7977, 0.9354], ["O", 0.5614, 0.1322, 0.9061], ["Si", 0.812, 0.9278, 0.8596], ["O", 0.926, 0.959, 0.3463], ["N", 0.794, 0.8948, 0.1815], ["O", 0.8271, 0.6023, 0.7807], ["Si", 0.1958, 0.8368, 0.4363], ["Si", 0.092, 0.5949, 0.4725], ["O", 0.6035, 0.8263, 0.6004], ["O", 0.6662, 0.1994, 0.0895], ["La", 0.4031, 0.1456, 0.4973], ["O", 0.0182, 0.8418, 0.1557], ["O", 0.415, 0.127, 0.0866], ["O", 0.7338, 0.4129, 0.1465], ["Si", 0.442, 0.0683, 0.215], ["Si", 0.4274, 0.1352, 0.9423], ["Si", 0.9794, 0.2839, 0.1668], ["La", 0.5516, 0.6786, 0.4672], ["Si", 0.3168, 0.7734, 0.7887], ["Si", 0.8989, 0.9474, 0.4894], ["O", 0.9994, 0.0287, 0.5407], ["O", 0.862, 0.5495, 0.2515], ["N", 0.4271, 0.3065, 0.6612], ["O", 0.0011, 0.2007, 0.8579], ["Si", 0.1505, 0.8383, 0.1791], ["O", 0.5689, 0.0419, 0.2284], ["N", 0.2585, 0.4302, 0.7633], ["Si", 0.4185, 0.8609, 0.3435], ["N", 0.74, 0.637, 0.4862], ["N", 0.9493, 0.3569, 0.0301], ["O", 0.5893, 0.4859, 0.581], ["O", 0.7471, 0.9282, 0.7395], ["La", 0.7445, 0.077, 0.2966], ["O", 0.6912, 0.5887, 0.965], ["O", 0.2214, 0.8523, 0.8474], ["O", 0.2231, 0.9076, 0.0759], ["O", 0.2757, 0.4841, 0.2008], ["Si", 0.2672, 0.5341, 0.65], ["O", 0.1283, 0.04, 0.935], ["O", 0.5431, 0.3328, 0.2278], ["Si", 0.8701, 0.6943, 0.4586], ["O", 0.8947, 0.3892, 0.8067], ["O", 0.1058, 0.5546, 0.3282], ["O", 0.5695, 0.3867, 0.0056], ["O", 0.6466, 0.6102, 0.2229], ["O", 0.9055, 0.5944, 0.9926], ["N", 0.456, 0.9363, 0.4639]]}, "run_times": ["r²SCAN and HSE06 on the channel's crystal in our DFT code (8 atoms): 8 s on 16 vCPUs (Intel Xeon).", "melt, quench and vibrations of the glass with PET-MAD, 6 runs (111 atoms): 949 to 2,438 s each on 4 vCPUs (AMD EPYC, Intel Xeon).", "r²SCAN relaxation of the glass in our DFT code, 6 runs (111 atoms): 104 to 341 s each on 16 vCPUs (AMD EPYC, Intel Xeon).", "levels of the glass in our DFT code, once with HSE06 and twice with dielectric-dependent PBE0, 6 runs (111 atoms): 205 to 1,278 s each on 16 vCPUs (AMD EPYC, Intel Xeon).", "melt and quench of the insulator on the channel with PET-MAD, 10 runs (287 atoms): 772 to 1,752 s each on 16 vCPUs (AMD EPYC, Intel Xeon).", "r²SCAN relaxation of the stack in our DFT code, 10 runs (383 atoms): 191 to 485 s each on 16 vCPUs (AMD EPYC, Intel Xeon)."]}